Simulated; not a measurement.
{"material": "amorphous SiO₂/largely crystalline HfO₂ with an oxide layer of 50% U and 50% Zr", "family": "dipole layers between amorphous silica and largely crystalline hafnia", "design": {"dopant": "U", "codopant": "Zr", "share": 50}, "added_cations_1e14_per_cm2": {"U": 3.63, "Zr": 3.63}, "method": "Learned potentials made this structure. NEP89 quenched the two films, and PET-MAD relaxed them, and then, with every mass set to 25 u, melted the middle of the stack at 5000 K, held it at 3200 K for 4.5 ps, cooled it to 1400 K in 9 ps and then to 100 K, and relaxed it. r²SCAN at 500 eV (PAW, Γ point, dipole correction) then relaxed it for up to 12 steps, towards 0.12 eV/Å. Atoms tagged 0 stayed where the potentials put them, and those tagged 2 moved as one body. The undoped stacks' and crystalline oxides' values were calculated beforehand in the DFT code, with the same PAW files. A threshold shift is the vacuum step of a blank, which is the same stack with a layer of HfO₂, less this stack's.", "check_against_measurements": "This method missed its check: for six elements, differences between mean shifts were 0.32 V off, where 0.25 was allowed and predicting no change gives 0.44. That supports a large change's direction, and not its size. The other quantities are unchecked. No measured shift was compared for U. No measured shift was compared for Zr.", "limits": "There is no silicon channel, gate metal or fixed charge, and the layer was put at the interface by hand. The potentials have no explicit long-range electrostatics. PET-MAD's energies favour large dipoles more than r²SCAN's do, so it probably exaggerates differences between layers. The slab's free faces can set its gap. The melt's height is fixed by an assumed volume for each oxide, which the added thickness mostly repeats.", "note": "This is one small glass. Its step scatters from glass to glass by 0.6 to 1.2 V, depending on the layer, so only the mean of many is a prediction. A state's shares are as the DFT code divides it among the atoms, and another division would give other shares.", "zero_of_the_shifts": "The blank only adds HfO₂ to HfO₂, which should shift nothing, yet its vacuum step lies 0.26 ± 0.05 V from that of the stack with no layer, for an unknown cause. So the zero of these shifts is unsure by about that much, and those from the blank were mostly more negative than the measured ones. This layer's mean shift is negative from the blank and positive from the stack with no layer, so the calculation doesn't show which way it moves a threshold.", "threshold_shift_of_all_cells_V": {"mean": -0.184, "standard_error": 0.067, "cells": 123, "mean_from_the_stack_with_no_layer": 0.084}, "r2SCAN": {"vacuum_step_hafnia_less_silica_eV": -1.61, "slab_gap_eV": 1.816, "highest_filled_state_shares": {"Si": 0.02, "O": 0.89, "Hf": 0.01, "Zr": 0.0, "U": 0.09}, "lowest_empty_state_shares": {"Si": 0.0, "O": 0.12, "Hf": 0.01, "Zr": 0.0, "U": 0.87}, "threshold_shift_V": -0.174, "largest_force_left_eV_per_angstrom": 0.075, "dopants": {"U": {"effective_coordination_number": 4.41, "oxygen_bond_angstrom": 2.01, "share_of_its_oxygens_on_Si": 0.3, "share_of_its_oxygens_on_Hf": 0.45}, "Zr": {"effective_coordination_number": 5.12, "oxygen_bond_angstrom": 2.082, "share_of_its_oxygens_on_Si": 0.39, "share_of_its_oxygens_on_Hf": 0.52}}, "Si_O_Si_bridges": 38, "oxygens_on_one_Si": 20, "O_O_bonds": 0}, "structure_from_the_learned_potentials": {"cell_angstrom": [10.5, 10.5, 30.0], "elements": "Si Si Si O O Si O Si O O O O O Si O Si O Si O O O Si O O Si O O O O O Si Si Si O Si Si O Si O O O O Si O Si O O O O O Si Si O O O Si Si O O O Si O O Si O O O O O O O O O O Hf O Hf Hf Hf O O Hf O O O O O O Hf Hf O Hf Hf O O Hf Hf O O Hf Hf Hf O O O Hf O Hf O Hf Hf O O O O O Hf O O Hf O O O O O O O O O O Hf O O O O O Hf O O Hf O O O Hf O O O O O O O O O Zr O U U Zr U O O O O O O O O U O Zr O Zr", "tags": "0111111110000101010111011111001000110011111001111100000000010000100101112111222211211221122121221212212121112212111211221111212112112221212222211111111111111111111111111111", "positions_angstrom": [[6.223, 4.49, 6.555], [6.273, 4.236, 9.682], [8.643, 2.467, 10.484], [3.132, 4.442, 14.15], [8.495, 7.226, 12.906], [1.15, 5.652, 10.736], [0.99, 5.036, 9.256], [10.197, 5.787, 16.14], [5.278, 5.789, 16.432], [4.187, 0.811, 5.904], [7.568, 8.087, 6.006], [6.368, 3.982, 8.083], [7.666, 4.291, 5.807], [6.845, 2.818, 16.876], [9.73, 7.758, 7.487], [4.673, 2.395, 11.374], [4.166, 2.169, 8.098], [6.613, 9.437, 11.959], [9.373, 4.705, 7.741], [8.833, 1.777, 11.912], [6.604, 2.79, 15.28], [6.998, 9.42, 15.059], [4.89, 8.663, 6.359], [2.743, 7.402, 16.111], [9.911, 7.344, 12.202], [6.517, 5.781, 9.973], [5.043, 9.453, 12.304], [7.045, 0.04, 10.847], [3.679, 10.112, 8.198], [10.27, 10.38, 7.215], [7.496, 0.155, 9.288], [9.988, 9.17, 8.229], [6.169, 7.696, 6.815], [6.127, 0.39, 8.38], [6.078, 7.314, 9.93], [2.379, 3.704, 12.877], [9.416, 6.224, 5.458], [9.2, 7.764, 5.952], [9.962, 3.302, 10.147], [8.262, 2.091, 17.324], [7.342, 9.768, 13.408], [10.126, 8.512, 11.051], [1.123, 8.648, 10.414], [8.571, 9.499, 8.906], [10.389, 3.931, 8.754], [8.219, 9.959, 15.965], [8.395, 1.496, 9.217], [7.429, 3.5, 10.504], [1.842, 7.15, 10.582], [4.523, 7.447, 10.288], [9.216, 4.729, 6.111], [3.746, 9.859, 6.578], [6.428, 7.874, 8.438], [5.076, 3.48, 5.949], [2.205, 9.547, 6.037], [0.645, 10.102, 5.882], [0.906, 2.618, 6.212], [0.977, 9.071, 8.849], [0.717, 1.18, 5.41], [4.924, 3.668, 10.384], [3.995, 2.358, 6.478], [5.842, 6.102, 6.517], [2.51, 2.918, 6.086], [4.596, 0.791, 8.861], [4.484, 1.07, 10.431], [0.59, 2.769, 7.832], [10.373, 3.712, 5.535], [2.158, 9.532, 11.251], [10.183, 8.895, 5.186], [0.615, 7.663, 19.584], [3.318, 2.592, 12.19], [2.078, 4.803, 11.722], [9.711, 4.582, 22.991], [2.954, 6.269, 18.726], [4.003, 6.074, 14.852], [0.697, 5.41, 14.949], [0.962, 0.447, 23.284], [6.211, 8.356, 24.381], [2.707, 3.109, 24.384], [6.211, 9.829, 22.992], [8.578, 5.968, 15.803], [9.634, 6.655, 20.529], [6.211, 1.857, 22.799], [5.897, 6.08, 18.911], [0.209, 7.167, 16.818], [4.459, 1.812, 24.756], [0.961, 1.817, 24.757], [4.355, 0.918, 21.092], [6.401, 1.981, 20.625], [9.711, 3.111, 24.384], [2.712, 9.832, 22.998], [7.017, 6.469, 17.214], [6.208, 3.108, 24.383], [5.898, 2.198, 12.452], [0.961, 7.065, 24.757], [9.714, 8.36, 24.386], [7.657, 9.59, 19.339], [2.711, 1.86, 22.798], [7.234, 4.285, 17.507], [4.461, 0.445, 23.283], [4.459, 5.694, 23.277], [9.702, 1.373, 20.486], [6.214, 7.106, 22.794], [0.537, 7.68, 13.312], [7.957, 1.813, 24.755], [1.747, 7.905, 17.995], [2.947, 9.96, 14.917], [2.551, 1.942, 20.46], [7.962, 7.062, 24.75], [0.96, 5.699, 23.281], [6.336, 6.9, 20.678], [0.957, 4.259, 24.81], [5.73, 10.429, 15.344], [0.932, 5.764, 21.208], [7.908, 0.486, 21.163], [4.459, 4.254, 24.805], [7.43, 6.044, 13.997], [3.161, 7.459, 13.602], [9.717, 1.862, 22.8], [2.712, 8.358, 24.384], [6.206, 0.593, 19.183], [4.454, 6.097, 21.159], [3.3, 2.069, 15.47], [8.266, 8.139, 20.562], [7.959, 4.255, 24.806], [7.887, 5.711, 21.239], [9.713, 9.832, 22.997], [0.155, 2.771, 19.468], [4.362, 9.594, 17.481], [6.21, 4.579, 22.992], [4.367, 10.013, 19.521], [1.232, 9.592, 17.054], [4.462, 7.06, 24.75], [2.71, 7.109, 22.797], [9.722, 7.111, 22.798], [9.378, 0.135, 18.857], [7.96, 5.694, 23.279], [3.098, 1.031, 18.807], [2.708, 4.582, 22.995], [7.961, 0.444, 23.284], [4.463, 9.502, 24.808], [7.96, 9.504, 24.809], [0.963, 9.508, 24.814], [9.135, 3.746, 18.476], [8.152, 2.825, 20.123], [2.894, 3.742, 19.767], [7.934, 4.229, 13.439], [9.05, 1.723, 14.724], [5.516, 6.02, 13.605], [10.395, 4.385, 16.985], [0.118, 9.92, 14.788], [9.016, 5.702, 18.874], [5.78, 8.779, 20.248], [2.588, 6.803, 20.641], [6.783, 7.806, 15.279], [4.319, 4.454, 18.398], [7.634, 2.165, 13.592], [1.442, 3.507, 15.574], [1.457, 8.578, 14.958], [6.911, 8.075, 11.102], [10.215, 5.939, 11.433], [7.358, 8.239, 17.973], [5.33, 2.462, 17.405], [5.435, 3.575, 19.864], [0.691, 1.894, 16.454], [1.16, 3.006, 13.647], [2.929, 8.658, 19.787], [3.961, 0.619, 16.369], [3.056, 4.303, 16.925], [3.586, 8.252, 11.834], [1.02, 0.752, 21.13], [9.858, 0.469, 16.579]]}, "structure_after_r2SCAN": {"cell_angstrom": [10.5, 10.5, 30.0], "elements": "Si Si Si O O Si O Si O O O O O Si O Si O Si O O O Si O O Si O O O O O Si Si Si O Si Si O Si O O O O Si O Si O O O O O Si Si O O O Si Si O O O Si O O Si O O O O O O O O O O Hf O Hf Hf Hf O O Hf O O O O O O Hf Hf O Hf Hf O O Hf Hf O O Hf Hf Hf O O O Hf O Hf O Hf Hf O O O O O Hf O O Hf O O O O O O O O O O Hf O O O O O Hf O O Hf O O O Hf O O O O O O O O O Zr O U U Zr U O O O O O O O O U O Zr O Zr", "tags": "0111111110000101010111011111001000110011111001111100000000010000100101112111222211211221122121221212212121112212111211221111212112112221212222211111111111111111111111111111", "positions_angstrom": [[6.223, 4.49, 6.555], [6.261, 4.237, 9.677], [8.645, 2.499, 10.495], [2.902, 4.47, 14.192], [8.319, 7.024, 12.78], [1.136, 5.598, 10.73], [1.007, 5.028, 9.233], [9.798, 5.39, 16.095], [5.066, 5.682, 16.201], [4.187, 0.811, 5.904], [7.568, 8.087, 6.006], [6.368, 3.982, 8.083], [7.666, 4.291, 5.807], [6.646, 2.604, 16.878], [9.73, 7.758, 7.487], [4.671, 2.356, 11.366], [4.166, 2.169, 8.098], [6.562, 9.458, 11.914], [9.373, 4.705, 7.741], [8.821, 1.831, 11.946], [6.467, 2.628, 15.277], [6.869, 9.32, 14.961], [4.89, 8.663, 6.359], [2.391, 7.28, 16.042], [9.784, 7.2, 12.184], [6.397, 5.787, 9.999], [4.999, 9.504, 12.292], [7.041, 0.055, 10.831], [3.679, 10.112, 8.198], [10.27, 10.38, 7.215], [7.503, 0.168, 9.276], [9.988, 9.17, 8.229], [6.169, 7.696, 6.815], [6.127, 0.39, 8.38], [6.005, 7.326, 9.901], [2.321, 3.629, 12.888], [9.416, 6.224, 5.458], [9.2, 7.764, 5.952], [9.989, 3.29, 10.15], [8.038, 1.839, 17.347], [7.3, 9.75, 13.362], [10.086, 8.413, 11.093], [1.065, 8.596, 10.416], [8.571, 9.499, 8.906], [10.389, 3.931, 8.754], [8.126, 9.736, 15.885], [8.39, 1.514, 9.24], [7.463, 3.565, 10.488], [1.804, 7.11, 10.613], [4.446, 7.53, 10.206], [9.216, 4.729, 6.111], [3.746, 9.859, 6.578], [6.428, 7.874, 8.438], [5.076, 3.48, 5.949], [2.205, 9.547, 6.037], [0.645, 10.102, 5.882], [0.906, 2.618, 6.212], [0.977, 9.071, 8.849], [0.717, 1.18, 5.41], [4.938, 3.615, 10.38], [3.995, 2.358, 6.478], [5.842, 6.102, 6.517], [2.51, 2.918, 6.086], [4.596, 0.791, 8.861], [4.428, 1.037, 10.432], [0.59, 2.769, 7.832], [10.373, 3.712, 5.535], [2.076, 9.508, 11.264], [10.183, 8.895, 5.186], [0.193, 7.42, 19.625], [3.383, 2.601, 12.264], [2.029, 4.71, 11.716], [9.221, 4.205, 22.965], [2.464, 5.963, 18.705], [3.815, 6.13, 14.698], [0.243, 4.972, 14.88], [0.472, 0.07, 23.258], [5.721, 7.979, 24.355], [2.217, 2.732, 24.357], [5.721, 9.452, 22.965], [8.204, 5.693, 15.749], [9.189, 6.409, 20.568], [5.721, 1.48, 22.772], [5.467, 5.78, 18.856], [-0.149, 6.708, 16.842], [3.969, 1.436, 24.73], [0.471, 1.44, 24.73], [3.897, 0.57, 21.072], [5.981, 1.632, 20.628], [9.221, 2.734, 24.357], [2.222, 9.455, 22.971], [6.696, 6.147, 17.197], [5.718, 2.731, 24.356], [5.907, 2.078, 12.396], [0.471, 6.688, 24.73], [9.224, 7.983, 24.359], [7.21, 9.285, 19.274], [2.221, 1.483, 22.772], [7.014, 4.041, 17.561], [3.971, 0.069, 23.256], [3.969, 5.317, 23.25], [9.256, 0.998, 20.52], [5.724, 6.729, 22.768], [0.256, 7.476, 13.448], [7.467, 1.436, 24.728], [1.237, 7.589, 17.945], [2.764, 9.976, 15.013], [1.972, 1.641, 20.426], [7.472, 6.686, 24.724], [0.47, 5.322, 23.254], [5.867, 6.616, 20.664], [0.467, 3.883, 24.783], [5.639, 10.333, 15.339], [0.473, 5.464, 21.18], [7.444, 0.134, 21.144], [3.97, 3.877, 24.778], [7.131, 6.004, 13.892], [2.938, 7.603, 13.569], [9.227, 1.485, 22.773], [2.222, 7.981, 24.357], [5.795, 0.321, 19.152], [3.971, 5.78, 21.081], [3.26, 2.034, 15.337], [7.783, 7.855, 20.538], [7.469, 3.878, 24.779], [7.415, 5.417, 21.202], [9.223, 9.455, 22.97], [-0.112, 2.394, 19.595], [4.077, 9.534, 17.412], [5.72, 4.202, 22.965], [3.919, 9.766, 19.456], [0.647, 9.28, 17.01], [3.972, 6.684, 24.724], [2.22, 6.732, 22.77], [9.232, 6.734, 22.771], [8.961, -0.167, 18.857], [7.47, 5.317, 23.252], [2.693, 0.857, 18.794], [2.218, 4.205, 22.968], [7.471, 0.067, 23.257], [3.973, 9.126, 24.782], [7.47, 9.127, 24.782], [0.473, 9.131, 24.787], [8.861, 3.464, 18.579], [7.768, 2.478, 20.12], [2.49, 3.496, 19.927], [7.659, 4.138, 13.415], [8.957, 1.684, 14.804], [5.232, 6.064, 13.336], [10.012, 4.016, 16.987], [0.044, 9.944, 14.576], [8.717, 5.394, 18.93], [5.334, 8.473, 20.119], [2.091, 6.576, 20.625], [6.579, 7.726, 15.067], [3.862, 4.215, 18.602], [7.578, 2.102, 13.6], [1.199, 3.241, 15.533], [1.252, 8.581, 14.894], [6.829, 8.092, 11.074], [10.182, 5.839, 11.399], [7.022, 7.945, 17.884], [5.139, 2.223, 17.393], [5.038, 3.275, 19.925], [0.614, 1.596, 16.458], [1.147, 2.788, 13.584], [2.512, 8.377, 19.668], [3.856, 0.616, 16.32], [2.701, 3.882, 17.103], [3.557, 8.301, 11.794], [0.55, 0.313, 21.125], [9.617, 0.306, 16.637]]}, "run_times": ["melt and quench of 2 cells with the learned potential PET-MAD, 64 runs (172 atoms): 4,223 to 6,069 s each on 4 vCPUs (AMD EPYC).", "r²SCAN relaxation, 127 runs (172 atoms): 439 to 5,403 s each on 16 vCPUs (AMD EPYC, Intel Xeon).", "HSE06 single point, 4 runs (172 atoms): 706 to 1,193 s each on 16 vCPUs (AMD EPYC, Intel Xeon)."]}